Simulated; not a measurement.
{"formula": "Ba2Ag2Br", "space_group": "R-3m", "property": "electric field gradients and quadrupole couplings", "method": {"name": "r²SCAN+rVV10", "program": "dft", "known_error": "In our tests on 74 crystals, 83 quadrupole couplings of various elements lay typically 10% from the measured ones, and within 25% four times in five, though small ones can be far off."}, "notes": ["The gradients are for atoms at rest. Vzz is the tensor's principal value of largest size. A coupling is the size of eQVzz/h, for the isotope's tabulated quadrupole moment Q (Stone, IAEA, INDC(NDS)-0833, 2021)."], "caution": "Some of these results are doubtful; see the notes after them.", "values": {"sites": {"Ba": {"Vzz_1e21_V_per_m2": -1.25, "asymmetry": 0.0, "isotope": "137Ba", "quadrupole_coupling_size_MHz": 7.15, "highest_NQR_line_MHz": 3.58}, "Ag": {"Vzz_1e21_V_per_m2": 6.4, "asymmetry": 0.0}, "Br": {"Vzz_1e21_V_per_m2": -3.36, "asymmetry": 0.0, "Vzz_axis": "along c", "isotope": "79Br", "quadrupole_coupling_size_MHz": 25.1, "highest_NQR_line_MHz": 12.5}}}, "structure": {"cell": {"a": 4.722, "c": 26.158}, "sites": [["Ba", "6c", 0, 0, 0.4172], ["Ag", "6c", 0, 0, 0.1687], ["Br", "3a", 0, 0, 0]], "relaxed_in": "r²SCAN+rVV10", "starting_structure": "a calculated one from the Alexandria database"}, "ground_state": {"method": "r²SCAN+rVV10", "program": "dft", "energy_above_hull_meV_per_atom": 12, "magnetic_order": "none"}, "notes_on_the_results": {"notes": ["By Löwdin's projections, Br's p orbital along the axis of Vzz holds 1.81 electrons, and the two across it 1.81 each on average. These counts move charge from anions to cations, so they compare only between sites with like neighbours, and to about 0.03 electron. In our tests an imbalance of under 0.2 electron followed the gradient poorly.", "At Ba and Ag, a coarser mesh of k-points may change the gradient by up to a quarter, or by 0.04 × 10²¹ V/m² where it is small."]}, "run_times": {"this_property": ["r²SCAN+rVV10 single point with electric field gradients, 2 runs (5 atoms): 8 s (1,323 k-points) and 43 s (2,916 k-points) on 16 vCPUs (Intel Xeon).", "r²SCAN+rVV10 single point (5 atoms, 578 k-points): 18 s on 4 vCPUs (Intel Xeon).", "Together these used 15 vCPU-minutes."]}}